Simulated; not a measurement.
{"formula": "NaYb(CO3)2", "space_group": "Pmc2_1", "property": "orbital make-up of the electronic states", "method": {"name": "r²SCAN, with Löwdin's projections of the states", "program": "our DFT code", "known_error": "In our tests on 61 crystals, our DFT code and VASP agreed within 0.05 eV on a centre and 1 point on a share nine times in ten, but another choice of orbitals often changes a share by 10 to 60% of itself, and typically moves a centre by 0.1 eV, or by 0.3 for an early metal's d and 0.7 for a metal's p."}, "notes": ["Our DFT code projects the states on free atoms' orbitals, made orthogonal by Löwdin's method, and our own script averages over energy, so counts and shares are approximate.", "A shell's centre is the mean energy of the middle 80% of its filled states, over all its element's atoms, and its marks are the means around their 10% and 90% points. Its count includes its share of the bonds, so a formally empty shell has one too.", "What a shell has below the lowest energy that is counted, as in the 2s bands of N, O and F, is left out, so its count can be short.", "Energies are from the valence-band top, and states are counted down to −12 eV. A shell may have gaps between its marks, so its centre is a mean and needn't be a level. Weight in a distant band can pull a mark far out, and the centre too.", "The shares of the highest filled and the lowest empty state are means over any states that are degenerate with them. Those within 0.3 eV can differ, since a flatter band nearby can outweigh that state.", "The rest of the states lies in shells that aren't named, such as most elements' outer s, or in no orbital, as between the atoms. Most metals' empty p shells aren't projected on, so their neighbours' counts and shares take in part of that weight.", "The d shell of Yb is wide enough to take in part of the neighbours' states, so its weight in the filled states can be too high.", "These states are calculated without spin–orbit coupling, which would split Yb 4f.", "The remaining notes are on the crystal's structure and ground state.", "r²SCAN binds trivalent Yb too weakly, by about 0.6 eV for each Yb atom beyond its usual error, and divalent YbCl₂ by 0.4, in our tests against measurement. It also puts Yb's filled 4f levels too high, which narrows the gap of a compound of divalent Yb or closes it.", "Beside the open 4f shell of trivalent Ce, Eu or Yb, the gap in r²SCAN usually opens at the 4f levels, and was 4 to 8 times too narrow in our tests on five oxides.", "r²SCAN can choose the wrong magnetic order, or give one to a crystal that really has none."], "caution": "The crystal's structure or ground state is in some doubt; see the notes after the results.", "values": {"filled_shells": {"Yb 5d": {"electrons_per_atom": 1.1, "centre_eV": -4.27, "lower_mark_eV": -7.9, "upper_mark_eV": -1.1}, "Yb 4f": {"electrons_per_atom": 13.1, "centre_eV": -1.52, "lower_mark_eV": -2.5, "upper_mark_eV": -0.6}, "C 2p": {"electrons_per_atom": 1.4, "centre_eV": -6.12, "lower_mark_eV": -6.9, "upper_mark_eV": -5.3}, "O 2p": {"electrons_per_atom": 4.7, "centre_eV": -3.29, "lower_mark_eV": -7.2, "upper_mark_eV": -0.8}}, "shares_within_0.3_eV_of_the_valence_band_top_percent": {"O 2p": 72, "Yb 4f": 26, "Yb 5d": 1, "the rest": 1}, "shares_within_0.3_eV_of_the_conduction_band_bottom_percent": {"Yb 4f": 83, "O 2p": 16, "the rest": 1}, "shares_of_the_highest_filled_state_percent": {"O 2p": 75, "Yb 4f": 24, "the rest": 1}, "shares_of_the_lowest_empty_state_percent": {"Yb 4f": 92, "O 2p": 7, "the rest": 1}}, "structure": {"cell": {"a": 5.051, "b": 6.285, "c": 6.746}, "sites": [["Na", "2a", 0, 0.0341, 0], ["Yb", "2b", 0.5, 0.3612, 0.3075], ["C", "2a", 0, 0.4771, 0.9771], ["C", "2b", 0.5, 0.0792, 0.7155], ["O", "2a", 0, 0.3422, 0.3932], ["O", "2b", 0.5, 0.2658, 0.6374], ["O", "4c", 0.2251, 0.3862, 0.0115], ["O", "4c", 0.2869, 0.0213, 0.2538]], "relaxed_in": "r²SCAN", "starting_structure": "a guess, made by putting other elements into another crystal's structure, and relaxing or resizing it with learned potentials"}, "ground_state": {"method": "r²SCAN", "program": "our DFT code", "energy_above_hull_meV_per_atom": 31, "magnetic_order": "antiferromagnetic"}, "notes_on_the_results": {"notes": ["The remaining notes are on the crystal's structure and ground state.", "The crystal lies 31 meV per atom above another structure of this formula, one from our own calculations in space group R-3.", "The ground state's band edges weren't searched for again with spin–orbit coupling, so its gap with that may be too wide."]}, "run_times": {"this_property": ["Our DFT code, r²SCAN single point with density of states, 2 runs (40 atoms, 486-point k-mesh for the density of states, spin-polarised): 5.7 min (75 k-points) and 6.3 min (168 k-points) on 16 vCPUs (AMD EPYC)."]}}